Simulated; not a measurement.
{"property": "core-level binding energies and their shifts (XPS)", "surface": "α-cristobalite SiO₂(101) with 2.4 OSiMe₃ and 2.4 OH per nm²", "species": "APTES ((3-aminopropyl)triethoxysilane), adsorbed whole. No atom of it is within bonding distance of the surface. It donates 2 hydrogen bonds and accepts 1 hydrogen bond.", "structure_from": "r²SCAN+rVV10 in our DFT code relaxed it, after a search with a learned potential. It's the lowest structure found in which the adsorbate stays whole, and its reactions, which may lead lower, weren't searched for. In that functional it lies at -1.43 eV from the clean slab and the free adsorbate.", "series": ["Core levels after adsorption of APTES on the metals, nitrides and oxides that meet in selective deposition, changing the surface"], "slab": "The slab was cut from the bulk crystal, with two sheets of tetrahedra. Its lowest layers are held at the bulk's places, and their cut bonds are capped with H. Its top was annealed with the learned potential PET-MAD-S 1.6, and r²SCAN+rVV10 then chose among several forms. SiMe₃ took the place of H in half of the silanols. Here its cell has 67 O, 37 Si, 71 H, 21 C and N in all, on 1.63 nm², which makes 0.61 of the added species per nm². The groups are crowded, and this is one of several ways to place them.", "definition": "A binding energy is the energy that takes one electron out of that atom's core shell, with the other electrons relaxed and the nuclei held, as in the main line of an X-ray photoelectron spectrum (XPS). It counts from the clean face's vacuum level, with the substrate's own lines held where they are on the clean face, as spectra are aligned in practice. A measured spectrum counts from the sample's Fermi level, and so lies several eV lower, so it's the distances between the lines here, the substrate's included, that compare with one. A shift is this line less the other, so that a positive one is a higher binding energy. Its initial-state part is the change in the depth of the shell's Kohn–Sham level without a hole, and its final-state part is the rest, which is negative where the hole is better screened. Satellites, multiplets and vibrations are left out.", "method": "Plane-wave PAW DFT in VASP 6.6.1, in r²SCAN, HSE06 and PBEsol, all on that one structure, with a cutoff of 450 eV, real-space projectors, Gaussian smearing of 0.05 eV, the Γ point, and the Coulomb kernel cut off across the vacuum. The PAW files are O, Si_GW, H, C and N_GW. Each energy is the difference of two self-consistent total energies, with and without the hole (ΔSCF). The hole is spherical and has no spin, and the rest of the core is frozen. The runs have no spin. The electron leaves the slab. Our own classical correction turns the thin slab, with a hole in every cell, into a thick solid with one hole. It treats the hole as a charge in a layered dielectric (after Komsa and Pasquarello, Phys. Rev. Lett. 110, 095505, 2013), whose permittivity is the slab's own answer to a field in r²SCAN. With a hole the bands' fillings are held, with few or no empty bands, so VASP's warnings of too few bands and of their order are expected. The energy is minimised until a step gains under 3 meV, or for at most 16 steps (twice, if those still gain over 30), in PBEsol from the ground state's orbitals, and then in each other functional from the last one's. That aims at the state which grows out of the ground state, though where the hole pulls an empty level down, electrons can drift into it. Charges are Bader's, from critic2, and count the hole's own. They're only a rough guide to a shift, since a hole makes its atom's basin swell, and the border between two atoms of one element moves easily. So a species' gain of Bader electrons overstates what the hole draws from the slab, most of all where its atom is bonded to the surface. A bond here is a distance within about 0.4 Å of the sum of two covalent radii.", "scale": "The calculation gives only differences, so each functional is made to match one measured line of each element, which no shift depends on: Si 2p3/2 at 107.1 eV in SiH4 gas (our estimate from the 107.3 eV that Ozaki et al., 2016 give for Si 2p, which we take for the doublet's centre); O 1s at 539.9 eV in H2O gas (as given by Ozaki et al., 2016); N 1s at 405.52 eV in NH3 gas (as given by Jana and Herbert, 2023); C 1s at 290.84 eV in CH4 gas (as given by Wang and Chong, 2025).", "known_errors": "Our lab check was on OH, water and small molecules on oxides, half of them on TiO₂. r²SCAN missed 14 measured shifts between two lines of one element in one sample by 0.30 eV on average, or 11% of their mean size (HSE06 by 0.31 eV and PBEsol by 0.29 eV), and by 1.1 at most, and had the right sign in 14 of the 14 of 0.2 eV or more. It missed 4 distances between lines of unlike elements by 0.34 eV on average, or 0.16% (HSE06 by 0.26 eV and PBEsol by 0.53 eV), and by 0.5 at most. That met our own marks. It had no case like this one, with such a species on this sort of substrate, so these values' errors may be larger. On the molecules by which we chose the PAW files, r²SCAN's shifts differed on average from those of all-electron PySCF, whose whole core relaxes, by 0.18 eV for Si (7%; 6 molecules; 0.11 eV in the final-state part alone), 0.03 eV for O (2%; 8 molecules; 0.05 eV in the final-state part alone), 0.04 eV for N (1%; 8 molecules; 0.02 eV in the final-state part alone) and 0.05 eV for C (1%; 10 molecules; 0.03 eV in the final-state part alone). In tests on a few insulators and semiconductors, a line moved by 0.03 eV on average and 0.16 at most with the holes twice as far apart, at the same coverage (21 holes, in PBEsol); by 0.03 eV on average and 0.10 at most with a thicker slab (9 holes, in PBEsol); by 0.01 eV on average and 0.08 at most with a finer k-mesh (15 holes, in PBEsol); by 0.03 eV on average and 0.13 at most with a cutoff of 600 eV and exact projectors (9 holes, in r²SCAN). Between our thin slabs of one compound, the distance of the substrate's own lines from each other varies by up to about 0.4 eV (0.7 in SrTiO₃). No shift of a surface species from a free molecule was checked against measurements, and such a one also has the error of the face's vacuum level. The lines are for this coverage, and include the field of the species in the other cells. In three PBEsol tests outside metals, a quarter of the coverage moved a line by 0.14 to 0.37 eV, or 14 to 27% of the species' change to the vacuum level. A line also depends on its structure: bonds 0.02 Å shorter moved one molecule's Hf 4f by 0.22 eV.", "substrate": {"about": "Its own lines are of a hole on one atom near the clean slab's middle, which is only 7 Å under its outermost atoms, moved by their initial-state shifts to the mean of that element's atoms there.", "binding_energy_eV": {"Si 2p3/2": {"r²SCAN": 107.84, "HSE06": 107.87, "PBEsol": 107.58}, "O 1s": {"r²SCAN": 537.27, "HSE06": 537.23, "PBEsol": 537.22}}, "electronic_permittivity_in_the_slab's_middle_in_r²SCAN": 2.2, "change_of_the_vacuum_level_from_the_clean_face's_in_r²SCAN_eV": -0.22}, "lines": [{"line": "Si 2p3/2", "atom": "Si1", "which_is": "Si in APTES (which has no bond to the surface), bonded to 3 O and C", "atoms_like_it_with_itself": 1, "bond_lengths_ang": {"O": [1.63, 1.63, 1.64], "C": [1.86]}, "height_over_the_clean_face's_outermost_heavy_atom_ang": 1.4, "binding_energy_eV": {"r²SCAN": 106.5, "HSE06": 106.54, "PBEsol": 106.36}, "shifts": [{"from": "the substrate's own line", "eV": {"r²SCAN": -1.34, "HSE06": -1.33, "PBEsol": -1.22}, "initial-state_part_in_r²SCAN_eV": -1.2, "final-state_part_in_r²SCAN_eV": -0.14}, {"from": "free APTES's Si bonded to 3 O and C", "eV": {"r²SCAN": -0.34, "HSE06": -0.34, "PBEsol": -0.38}, "initial-state_part_in_r²SCAN_eV": 0.29, "final-state_part_in_r²SCAN_eV": -0.63}], "in_r²SCAN": {"bader_charge_without_and_with_the_hole_e": [3.09, 2.95], "species'_gain_of_bader_electrons_with_the_hole": 0.07, "correction_for_the_hole's_images_already_included_eV": 2.43}}, {"line": "O 1s", "atom": "O2", "which_is": "O in APTES (which has no bond to the surface), bonded to C and Si", "atoms_like_it_with_itself": 3, "bond_lengths_ang": {"C": [1.43], "Si": [1.64]}, "height_over_the_clean_face's_outermost_heavy_atom_ang": 2.3, "binding_energy_eV": {"r²SCAN": 537.0, "HSE06": 536.98, "PBEsol": 537.04}, "shifts": [{"from": "the substrate's own line", "eV": {"r²SCAN": -0.26, "HSE06": -0.25, "PBEsol": -0.18}, "initial-state_part_in_r²SCAN_eV": -0.26, "final-state_part_in_r²SCAN_eV": 0.0}, {"from": "free APTES's O bonded to C and Si", "eV": {"r²SCAN": -0.31, "HSE06": -0.3, "PBEsol": -0.36}, "initial-state_part_in_r²SCAN_eV": 0.29, "final-state_part_in_r²SCAN_eV": -0.6}], "in_r²SCAN": {"bader_charge_without_and_with_the_hole_e": [-1.39, -0.78], "species'_gain_of_bader_electrons_with_the_hole": 0.06, "range_of_the_like_atoms'_initial-state_shifts_from_this_one_eV": [-0.07, 0.02], "correction_for_the_hole's_images_already_included_eV": 2.51}}, {"line": "N 1s", "atom": "N3", "which_is": "N in APTES (which has no bond to the surface), bonded to 2 H and C", "atoms_like_it_with_itself": 1, "bond_lengths_ang": {"H": [1.01, 1.02], "C": [1.46]}, "hydrogen_bonds": ["accepted from O, 1.52 Å from the H", "donated to O, 2.24 Å from the H", "donated to O, 2.13 Å from the H"], "height_over_the_clean_face's_outermost_heavy_atom_ang": -1.9, "binding_energy_eV": {"r²SCAN": 403.92, "HSE06": 403.95, "PBEsol": 403.91}, "shifts": [{"from": "free APTES's N bonded to 2 H and C", "eV": {"r²SCAN": -0.64, "HSE06": -0.61, "PBEsol": -0.69}, "initial-state_part_in_r²SCAN_eV": 0.55, "final-state_part_in_r²SCAN_eV": -1.19}], "in_r²SCAN": {"bader_charge_without_and_with_the_hole_e": [-1.21, -1.23], "species'_gain_of_bader_electrons_with_the_hole": 0.15, "correction_for_the_hole's_images_already_included_eV": 2.22}}, {"line": "C 1s", "atom": "C4", "which_is": "C in APTES (which has no bond to the surface), bonded to 2 H, N and C", "atoms_like_it_with_itself": 1, "bond_lengths_ang": {"H": [1.09, 1.09], "N": [1.46], "C": [1.52]}, "height_over_the_clean_face's_outermost_heavy_atom_ang": -0.9, "binding_energy_eV": {"r²SCAN": 290.44, "HSE06": 290.47, "PBEsol": 290.41}, "shifts": [{"from": "free APTES's C bonded to 2 H, N and C", "eV": {"r²SCAN": -0.5, "HSE06": -0.5, "PBEsol": -0.56}, "initial-state_part_in_r²SCAN_eV": 0.39, "final-state_part_in_r²SCAN_eV": -0.89}], "in_r²SCAN": {"bader_charge_without_and_with_the_hole_e": [0.39, -0.73], "species'_gain_of_bader_electrons_with_the_hole": 0.09, "correction_for_the_hole's_images_already_included_eV": 2.26}}, {"line": "C 1s", "atom": "C5", "which_is": "C in APTES (which has no bond to the surface), bonded to 2 H, C and Si", "atoms_like_it_with_itself": 1, "bond_lengths_ang": {"H": [1.1, 1.1], "C": [1.53], "Si": [1.86]}, "height_over_the_clean_face's_outermost_heavy_atom_ang": 0.0, "binding_energy_eV": {"r²SCAN": 289.01, "HSE06": 289.06, "PBEsol": 289.07}, "shifts": [{"from": "free APTES's C bonded to 2 H, C and Si", "eV": {"r²SCAN": -0.45, "HSE06": -0.45, "PBEsol": -0.5}, "initial-state_part_in_r²SCAN_eV": 0.33, "final-state_part_in_r²SCAN_eV": -0.78}], "in_r²SCAN": {"bader_charge_without_and_with_the_hole_e": [-0.72, -1.39], "species'_gain_of_bader_electrons_with_the_hole": 0.08, "correction_for_the_hole's_images_already_included_eV": 2.33}}, {"line": "C 1s", "atom": "C6", "which_is": "C in APTES (which has no bond to the surface), bonded to 2 H, O and C", "atoms_like_it_with_itself": 3, "bond_lengths_ang": {"H": [1.1, 1.1], "O": [1.43], "C": [1.51]}, "height_over_the_clean_face's_outermost_heavy_atom_ang": 3.1, "binding_energy_eV": {"r²SCAN": 291.56, "HSE06": 291.6, "PBEsol": 291.5}, "shifts": [{"from": "free APTES's C bonded to 2 H, O and C", "eV": {"r²SCAN": -0.32, "HSE06": -0.32, "PBEsol": -0.36}, "initial-state_part_in_r²SCAN_eV": 0.22, "final-state_part_in_r²SCAN_eV": -0.54}], "in_r²SCAN": {"bader_charge_without_and_with_the_hole_e": [0.58, -0.55], "species'_gain_of_bader_electrons_with_the_hole": 0.05, "range_of_the_like_atoms'_initial-state_shifts_from_this_one_eV": [-0.09, 0.1], "correction_for_the_hole's_images_already_included_eV": 2.57}}, {"line": "C 1s", "atom": "C7", "which_is": "C in APTES (which has no bond to the surface), bonded to 3 H and C", "atoms_like_it_with_itself": 3, "bond_lengths_ang": {"H": [1.09, 1.09, 1.09], "C": [1.51]}, "height_over_the_clean_face's_outermost_heavy_atom_ang": 3.1, "binding_energy_eV": {"r²SCAN": 290.04, "HSE06": 290.06, "PBEsol": 290.02}, "shifts": [{"from": "free APTES's C bonded to 3 H and C", "eV": {"r²SCAN": -0.28, "HSE06": -0.27, "PBEsol": -0.33}, "initial-state_part_in_r²SCAN_eV": 0.28, "final-state_part_in_r²SCAN_eV": -0.56}], "in_r²SCAN": {"bader_charge_without_and_with_the_hole_e": [0.03, -1.1], "species'_gain_of_bader_electrons_with_the_hole": 0.04, "range_of_the_like_atoms'_initial-state_shifts_from_this_one_eV": [-0.34, 0.07], "correction_for_the_hole's_images_already_included_eV": 2.58}}, {"line": "C 1s", "atom": "C8", "which_is": "C in APTES (which has no bond to the surface), bonded to 2 H and 2 C", "atoms_like_it_with_itself": 1, "bond_lengths_ang": {"H": [1.09, 1.1], "C": [1.52, 1.53]}, "height_over_the_clean_face's_outermost_heavy_atom_ang": 0.3, "binding_energy_eV": {"r²SCAN": 289.7, "HSE06": 289.74, "PBEsol": 289.71}, "shifts": [{"from": "free APTES's C bonded to 2 H and 2 C", "eV": {"r²SCAN": -0.48, "HSE06": -0.48, "PBEsol": -0.54}, "initial-state_part_in_r²SCAN_eV": 0.34, "final-state_part_in_r²SCAN_eV": -0.82}], "in_r²SCAN": {"bader_charge_without_and_with_the_hole_e": [0.05, -1.09], "species'_gain_of_bader_electrons_with_the_hole": 0.09, "correction_for_the_hole's_images_already_included_eV": 2.33}}], "agreement_of_the_functionals": {"shifts_whose_sign_they_agree_on": 10, "shifts_whose_sign_they_disagree_on": 0, "their_mean_span": "0.07 eV, or 13% of the shifts' mean size"}, "clean_face's_top_atoms'_binding_energies_in_r²SCAN_eV": ["C bonded to 3 H and Si, 0.0 Å deep: 289.00", "Si bonded to O and 3 C, 1.4 Å deep: 105.70", "O bonded to H and Si, 3.3 Å deep: 537.76", "Si bonded to 4 O, 4.9 Å deep: 107.86", "O bonded to 2 Si, 2.7 Å deep: 536.72", "C bonded to 3 H and Si, 0.8 Å deep: 288.84", "C bonded to 3 H and Si, 1.9 Å deep: 288.60", "Si bonded to 4 O, 4.3 Å deep: 107.73"], "structure": {"about": "In Å, with z along the outward normal. The atoms with lines are numbered, and the rest of the species and the slab's nearest atoms follow.", "cell_ang": [[12.857, 0.0, 0.0], [-2.052, 12.692, 0.0], [0.0, 0.0, 26.0]], "atoms": ["Si1 0.00 0.00 0.00", "O2 0.43 1.25 0.97", "N3 3.46 -0.81 -3.32", "C4 3.08 -1.75 -2.27", "C5 1.22 -0.29 -1.37", "C6 -1.11 -1.71 1.77", "C7 -1.39 -3.20 1.76", "C8 2.46 -1.13 -1.03", "O -1.50 0.34 -0.52", "C -1.89 1.52 -1.24", "C -1.98 1.24 -2.72", "O -0.11 -1.42 0.80", "C 1.75 1.42 1.46", "C 1.76 2.51 2.51", "H 4.07 -0.08 -2.96", "H 2.65 -0.34 -3.71", "H 2.36 -2.45 -2.72", "H 3.96 -2.35 -2.01", "H 2.19 -1.93 -0.33", "H 3.21 -0.51 -0.52", "H 0.65 -0.80 -2.16", "H 1.51 0.67 -1.81", "H -2.86 1.83 -0.84", "H -1.18 2.33 -1.03", "H -2.68 0.42 -2.92", "H -1.01 0.95 -3.13", "H -2.33 2.12 -3.25", "H -2.02 -1.15 1.54", "H -0.75 -1.39 2.75", "H -0.47 -3.76 1.96", "H -1.77 -3.50 0.78", "H -2.13 -3.46 2.51", "H 2.12 0.48 1.90", "H 2.42 1.68 0.64", "H 1.40 3.45 2.08", "H 2.77 2.67 2.89", "H 1.11 2.25 3.34", "H 4.30 -1.65 -4.27", "H 1.56 -4.27 -2.02", "O 1.21 0.86 -4.71", "H 6.15 -0.40 -3.31", "H 1.40 2.88 -1.61", "O 4.98 1.66 -4.05", "H -1.27 -1.94 -2.20", "H -0.33 -2.16 -3.67", "H -1.37 4.09 -2.62", "H 3.71 1.84 -1.37", "H 0.49 -3.54 -0.81", "H 5.90 -0.95 -1.65", "H -3.27 -1.22 -1.16", "H -2.50 -5.05 -0.96", "O -2.65 4.06 -4.78", "H -3.19 -2.98 -1.25", "O 4.96 -2.33 -4.72", "H 1.28 4.15 -0.39", "H 0.95 1.78 -4.60", "O 1.95 -1.18 -6.12", "H 7.69 2.90 -1.74", "H 5.30 1.19 -0.92", "C -1.17 -2.55 -3.09", "H 7.82 1.98 -3.25"]}, "run_times": ["the ground state of a slab in VASP, in PBEsol and then r²SCAN and then HSE06, with its answer to a field (197 atoms): 2,012 s on 16 vCPUs (AMD EPYC).", "a core hole of a slab in VASP, in PBEsol and then r²SCAN and then HSE06, 8 runs (197 atoms): 1,177 to 1,549 s each on 16 vCPUs (AMD EPYC, Intel Xeon)."]}